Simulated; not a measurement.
{"formula": "BaIr2O6", "space_group": "P-31m", "property": "surface energy and work function", "of": {"face": "(1 0 -1 0)", "termination": "half a plane of BaO2, with Ir at 1.54 Å beneath it as cut"}, "method": {"name": "r²SCAN on a slab", "program": "dft", "known_error": "In our r²SCAN tests on four faces of Fe and Ni, work functions were 0.25 to 1.0 eV too low, and Fe's mean surface energy matched measurement; other magnets' are untested."}, "notes": ["Those differ slightly, which adds to the error of any difference between the runs, and can by itself fail a check.", "The slab was started in the crystal's magnetic order, and no other was tried at the face.", "The surface stress is rough: in our test on one face of a metal, it went from 0.8 to 1.9 N/m with the mesh and the thickness.", "The moments are sizes, for each element's outermost atoms, however deep those lie. Each is within a sphere whose radius is about 0.4 of its atom's shortest bond, so a change in that bond at the face changes the value by that alone.", "The cut leaves half of one plane on each side, and a face that ends in a whole plane can have very different values.", "The cut breaks 6.8 Ba–O (2.70 Å) and 6.8 Ir–O (1.95 Å) bonds per nm², for the two new faces together.", "The slab is bare and stoichiometric. A learned potential (PET-OMat) chose its cut and starting positions, from which r²SCAN relaxed it. A reconstruction may have been missed, and no other thickness was tried.", "The values leave out spin–orbit coupling.", "The remaining notes are on the crystal's structure and ground state.", "Without a U, r²SCAN can turn an insulating oxide or halide with moments into a metal.", "r²SCAN can give a metal moments that are too large, or that the real one lacks, and can choose the wrong order."], "caution": "Some of these results are doubtful; see the notes after them.", "structure": {"cell": {"a": 5.315, "c": 5.555}, "sites": [["Ba", "1a", 0, 0, 0], ["Ir", "2d", "1/3", "2/3", 0.5], ["O", "6k", 0.3949, 0, 0.3065]], "relaxed_in": "r²SCAN", "starting_structure": "a calculated one from the Open Quantum Materials Database", "slab": {"atoms": 54, "thickness_A": 13.8, "surface_cell": {"a": 5.32, "b": 11.11, "gamma": 90.0}}}, "values": {"surface_energy_J_per_m2": 1.07, "work_function_eV": null, "tensile_surface_stress_averaged_over_directions_N_per_m": 0.0, "outer_atoms_move_out_from_slab_middle_A": {"Ba": -0.24, "O": -0.01}, "moment_within_spheres_of_topmost_atoms_μB": {"Ir": 0.47}, "their_moment_within_spheres_in_the_crystal_μB": {"Ir": 0.4}}, "ground_state": {"method": "r²SCAN", "program": "dft", "energy_above_hull_meV_per_atom": 21, "magnetic_order": "antiferromagnetic"}, "notes_on_the_results": {"notes": ["The crystal has next to no gap, but the slab has one of 0.22 eV, and its Fermi level is taken at the middle of that. So its levels are unreliable, and aren't given as values.", "Another cut of this face gives 1.07 J/m².", "The remaining notes are on the crystal's structure and ground state.", "Spin–orbit coupling takes the ground state's density of states at the Fermi level from 0.10 to 0.03 per eV per atom.", "The moments vanish in a run with spin–orbit coupling, so the magnetic order that is given may exist only without it."]}, "run_times": {"this_property": ["The learned potential PET-OMat, first guess at the structure, which DFT may not use (18 atoms): 8 s on 4 vCPUs (Intel Xeon).", "The learned potential PET-OMat, screening and relaxations of candidate slabs, 4 runs: from 1.7 min (at most 96 atoms, 1 face) to 6.1 min (at most 157 atoms, 4 faces) on 16 vCPUs (AMD EPYC), summing to 16 min.", "r²SCAN relaxation in a fixed cell, 5 runs (spin-polarised, cell with vacuum): from 83 s (36 atoms, 28 k-points, 5 steps) to 11 min (54 atoms, 28 k-points, 15 steps) on 16 vCPUs (AMD EPYC), summing to 20 min.", "r²SCAN single point, 6 runs (spin-polarised): from 75 s (18 atoms, 825 k-points) to 5.8 min (54 atoms, 55 k-points, cell with vacuum) on 16 vCPUs (AMD EPYC), summing to 16 min.", "r²SCAN single point with band energies, 3 runs (bands at 22 k-points, spin-polarised, cell with vacuum): from 2.6 min (36 atoms, 66 k-points) to 6.2 min (54 atoms, 55 k-points) on 16 vCPUs (AMD EPYC), summing to 12 min.", "r²SCAN single point (54 atoms, 55 k-points, spin-polarised, cell with vacuum): 21 min on 16 vCPUs (AMD EPYC).", "Together these used 23 vCPU-hours.", "These runs were for 4 cuts of its faces together."]}}